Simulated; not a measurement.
{"formula": "C2H5LiS", "space_group": "P2_1/c", "property": "electric field gradients and quadrupole couplings", "method": {"name": "r²SCAN+rVV10", "program": "dft", "known_error": "In our tests on 74 crystals, 83 quadrupole couplings of various elements lay typically 10% from the measured ones, and within 25% four times in five, though small ones can be far off."}, "notes": ["The gradients are for atoms at rest. Vzz is the tensor's principal value of largest size. A coupling is the size of eQVzz/h, for the isotope's tabulated quadrupole moment Q (Stone, IAEA, INDC(NDS)-0833, 2021). A site's number counts its element's sites in the structure's order.", "Our tests had no ²H. Where water or a CH₃, NH₃ or NH₄ group turns, a measured coupling is an average, and can be far smaller.", "The remaining notes are on the crystal's structure and ground state.", "The gap in r²SCAN+rVV10 is typically 20 to 30% too narrow, by our tests."], "caution": "Some of these results are doubtful; see the notes after them.", "values": {"sites": {"Li": {"Vzz_1e21_V_per_m2": 0.137, "asymmetry": 0.17, "Vzz_axis": "at 85° to its shortest bond (to C)", "isotope": "7Li", "quadrupole_coupling_size_MHz": 0.133, "highest_NQR_line_MHz": 0.067}, "C1": {"Vzz_1e21_V_per_m2": -4.11, "asymmetry": 0.85}, "C2": {"Vzz_1e21_V_per_m2": 1.87, "asymmetry": 0.17}, "H1": {"Vzz_1e21_V_per_m2": 2.84, "asymmetry": 0.11, "isotope": "2H", "quadrupole_coupling_size_MHz": 0.196, "highest_NQR_line_MHz": 0.152}, "H2": {"Vzz_1e21_V_per_m2": 2.85, "asymmetry": 0.11, "isotope": "2H", "quadrupole_coupling_size_MHz": 0.197, "highest_NQR_line_MHz": 0.153}, "H3": {"Vzz_1e21_V_per_m2": 2.78, "asymmetry": 0.03, "isotope": "2H", "quadrupole_coupling_size_MHz": 0.192, "highest_NQR_line_MHz": 0.145}, "H4": {"Vzz_1e21_V_per_m2": 2.79, "asymmetry": 0.01, "isotope": "2H", "quadrupole_coupling_size_MHz": 0.193, "highest_NQR_line_MHz": 0.145}, "H5": {"Vzz_1e21_V_per_m2": 2.81, "asymmetry": 0.02, "isotope": "2H", "quadrupole_coupling_size_MHz": 0.194, "highest_NQR_line_MHz": 0.147}, "S": {"Vzz_1e21_V_per_m2": -22.7, "asymmetry": 0.86, "isotope": "33S", "quadrupole_coupling_size_MHz": 38.1, "highest_NQR_line_MHz": 21.2}}}, "structure": {"cell": {"a": 8.008, "b": 5.092, "c": 9.616, "beta": 102.57}, "sites": [["Li", "4e", 0.0062, 0.1473, 0.4034], ["C", "4e", 0.1869, 0.6907, 0.9696], ["C", "4e", 0.3421, 0.0861, 0.8149], ["H", "4e", 0.2579, 0.7295, 0.5715], ["H", "4e", 0.2722, 0.5502, 0.9331], ["H", "4e", 0.3096, 0.2388, 0.7335], ["H", "4e", 0.4181, 0.171, 0.9126], ["H", "4e", 0.4151, 0.5675, 0.276], ["S", "4e", 0.1423, 0.5497, 0.3452]], "relaxed_in": "r²SCAN+rVV10", "starting_structure": "a measured one from the Crystallography Open Database"}, "ground_state": {"method": "r²SCAN+rVV10", "program": "dft", "energy_above_hull_meV_per_atom": 265, "magnetic_order": "none"}, "notes_on_the_results": {"notes": ["Where the asymmetry is near 1, Vzz's sign and axis say little.", "The remaining notes are on the crystal's structure and ground state.", "Its volume ends 6% smaller than in the measured structure from which it began. The calculation leaves out thermal and zero-point expansion."]}, "run_times": {"this_property": ["r²SCAN+rVV10 single point with electric field gradients (36 atoms, 100 k-points): 10 s on 16 vCPUs (AMD EPYC)."]}}